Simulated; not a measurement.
{"formula": "NiSeO2", "space_group": "P1", "property": "band gap", "method": {"name": "HSE06, without phonons or spin–orbit coupling", "program": "dft", "known_error": "In our tests on 44 magnetic insulators of 3d metals, HSE06 missed the measured gap, mostly an edge of absorption, by 0.7 eV on average, and was usually too wide."}, "notes": ["Whether the gap is direct is judged in the zone of the magnetic cell, which is twice as large as the crystal's primitive cell and folds its bands.", "The remaining notes are on the crystal's structure and ground state.", "r²SCAN+U can choose the wrong magnetic order, or give one to a crystal that really has none."], "values": {"band_gap_eV": 2.17, "gap_type": "indirect", "least_direct_gap_eV": 2.4, "sizes_of_the_largest_moments_within_atomic_spheres_μB": {"Ni": 1.63}}, "structure": {"cell": {"a": 3.483, "b": 5.271, "c": 6.291, "alpha": 88.37, "beta": 87.6, "gamma": 89.68}, "sites": [["Ni", "1a", 0, 0, 0], ["Ni", "1a", 0.2016, 0.5157, 0.1744], ["Se", "1a", -0.0317, 0.4747, 0.6913], ["Se", "1a", 0.5006, 1.0084, 0.2806], ["O", "1a", 0.1734, 0.6625, 0.8864], ["O", "1a", 0.1855, 0.195, 0.7503], ["O", "1a", 0.241, 0.5742, 0.4741], ["O", "1a", 0.7019, 0.309, 0.1421]], "relaxed_in": "r²SCAN+U (U = 2.4 eV on Ni)", "starting_structure": "a calculated one from the Alexandria database"}, "ground_state": {"method": "r²SCAN+U", "program": "dft", "energy_above_hull_meV_per_atom": 320, "band_gap_eV": 1.37, "magnetic_order": "antiferromagnetic"}, "run_times": {"this_property": ["HSE06 single point with band energies (16 atoms, 36 k-points, bands at 7 k-points, spin-polarised): 60 s on 16 vCPUs (AMD EPYC)."]}}